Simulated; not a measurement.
{"formula": "C7H5CaNO5", "space_group": "P2_1/c", "property": "refractive index and optical absorption", "method": {"name": "r²SCAN+rVV10 by independent particles, moved to HSE06's gap, without excitons, local fields, phonons or spin–orbit coupling", "program": "dft", "known_error": "In our tests on 54 crystals with direct gaps over 1.2 eV, it missed the refractive index measured below the gap by 3% on average, while Abbe numbers were about a quarter too high, and absorption near the edge was often only half the measured."}, "notes": ["Local fields would lower the index and the absorption most for light polarised perpendicular to its layers. In our tests on four layered semiconductors, that index less the one within the layers was 0.2 to 0.6 too high, so a large birefringence may be half the real one, and a small one many times too small or of the wrong sign.", "Coordinates of k are in the reciprocal axes of the conventional cell.", "The remaining notes are on the crystal's structure and ground state.", "The gap in r²SCAN+rVV10 is typically 20 to 30% too narrow, by our tests."], "structure": {"cell": {"a": 11.187, "b": 9.909, "c": 7.814, "beta": 105.36}, "sites": [["Ca", "4e", 0.0983, 0.1569, 0.4848], ["C", "4e", 0.1086, 0.6273, 0.7833], ["C", "4e", 0.2268, 0.1098, 0.1432], ["C", "4e", 0.2469, 0.61, 0.8159], ["C", "4e", 0.2995, 0.5076, 0.7364], ["C", "4e", 0.3252, 0.7086, 0.9127], ["C", "4e", 0.426, 0.5139, 0.7503], ["C", "4e", 0.4509, 0.7023, 0.9248], ["O", "4e", 0.0532, 0.5688, 0.8836], ["O", "4e", 0.0611, 0.7038, 0.6579], ["O", "4e", 0.1395, 0.1547, 0.2022], ["O", "4e", 0.2569, 0.1636, 0.0148], ["O", "4e", 0.2666, 0.0584, 0.6957], ["N", "4e", 0.5008, 0.6083, 0.8419], ["H", "4e", 0.2695, 0.0878, 0.8162], ["H", "4e", 0.2879, 0.7102, 0.4758], ["H", "4e", 0.3481, 0.0832, 0.6768], ["H", "4e", 0.4688, 0.0625, 0.1864], ["H", "4e", 0.5152, 0.7246, 0.5026]], "relaxed_in": "r²SCAN+rVV10", "starting_structure": "a measured one from the Crystallography Open Database"}, "values": {"refractive_index_at_long_wavelengths": 1.68, "electronic_permittivity": 2.81, "refractive_index_at_589_nm": 1.71, "refractive_index_at_589_nm_by_polarisation": {"nearly perpendicular to the ab plane": 1.64, "along b": 1.69, "at 4° from a": 1.8}, "birefringence_at_long_wavelengths": 0.147, "birefringence_at_589_nm": 0.163, "abbe_number": 30, "onset_of_direct_absorption_at_1_per_μm_eV": 5.15, "onset_above_band_gap_eV": 0.02, "onset_of_direct_absorption_at_10_per_μm_eV": 5.24, "direct_absorption_at_589_nm_per_μm": 0, "efficiency_of_an_ideal_solar_cell_0.5_μm_thick_by_direct_absorption_percent": 0.0}, "ground_state": {"method": "r²SCAN+rVV10", "program": "dft", "energy_above_hull_meV_per_atom": 181, "magnetic_order": "none"}, "notes_on_the_results": {"notes": ["Every transition is moved up by 1.11 eV, which makes the least direct gap 5.12 eV, as in HSE06. That is also its band gap.", "The transition across r²SCAN+rVV10's least direct gap, at the zone-boundary point k = (0.5, 0, 0), is forbidden or nearly so: its Kane energy 2|p|²/m is under 0.01 eV. The first transition at that point whose mean Kane energy is 1 eV or more lies 0.28 eV higher.", "Some polarisation reaches 1 per μm at 5.13 eV, and at 5.23 eV all of them do, a spread of 0.10 eV. The first polarisation lies along b and the last at 9° from c, 90° apart.", "Up to 12 eV, the mean ε₂, smoothed by 0.1 eV, has peaks of 3.6 at 5.5 eV, 2.5 at 6.9 eV, 2.0 at 8.3 eV and 1.7 at 10.4 eV.", "The onsets share the error of HSE06's gap. In our tests on crystals other than halides to which it gave 4 to 6 eV, HSE06 missed 14 measured band gaps by 0.4 eV on average, nearly always too narrow, and 28 edges of absorption by as much, either way."]}, "run_times": {"this_property": ["HSE06 single point with band energies (76 atoms, 6 k-points, bands at 7 k-points): 39 s on 32 vCPUs (AMD EPYC).", "r²SCAN+rVV10 single point with independent-particle optics (76 atoms, 24 k-points, 370 bands, k·p interpolation between the k-points): 70 s on 16 vCPUs (AMD EPYC).", "r²SCAN+rVV10 single point with independent-particle optics (76 atoms, 24 k-points, 1 k-point for the optics, 138 empty bands): 52 s on 16 vCPUs (AMD EPYC).", "Together these used 53 vCPU-minutes."]}}